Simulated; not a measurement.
{"formula": "Ca2Zr3O8", "space_group": "C2/m", "property": "point defect", "of": {"defect": "V on Zr's site", "site": ["Zr", "4h", 0, 0.2639, 0.5]}, "method": {"name": "r²SCAN supercell at one k-point, searched from several starting structures in PBEsol, relaxed in VASP, given its energies by single points in our DFT code, corrected for its size, and set against HSE06's band edges", "program": "VASP 6.6.1 for the supercells' structures, with our DFT code for their energies, our DFT code for the band edges and the permittivity, and pydefect 0.10.1 for the correction", "known_error": "Twenty-nine levels of Ti to Cu, nearly all in tetrahedral semiconductors, were 0.2 eV from measured ones on average, but both in gaps of over 3.5 eV were 0.8 too high; formation energies were 0.5 eV off for Schottky and Frenkel pairs, nearly all in halides, and a like calculation of neutral oxygen vacancies was 0.8 eV off. All those tests but the oxygen vacancies' had VASP's energies for the supercells, and not our DFT code's. The cells weren't relaxed again in our DFT code, which would usually change the energies only slightly. A capture's relaxation and emission peak are more sensitive to that."}, "notes": ["Where V has a partly filled d or f shell, its levels are less sure, since r²SCAN misplaces such a shell.", "The remaining notes are on the crystal's structure and ground state.", "The gap in r²SCAN is typically 20 to 30% too narrow, by our tests."], "caution": "Some of these results are doubtful; see the notes after them.", "values": {"host_band_gap_eV": 5.39, "stable_charges": [1, 0, -1, -2], "transition_levels": [{"charges": "+1/0", "above_valence_band_eV": 2.88, "below_conduction_band_eV": 2.51}, {"charges": "0/-1", "above_valence_band_eV": 3.7, "below_conduction_band_eV": 1.7}, {"charges": "-1/-2", "above_valence_band_eV": 4.67, "below_conduction_band_eV": 0.73}], "formation_energy_with_fermi_level_at_valence_band_top_eV": {"+1": -2.57, "0": 0.31, "-1": 4.0, "-2": 8.67}, "formation_energy_with_fermi_level_in_mid_gap_eV": 0.12, "growth_for_these_energies": {"favours_the_defect": "most", "chemical_potentials_from_elements_at_0_K_eV": {"V": -1.59, "Zr": -4.45}, "in_equilibrium_with": ["the phases into which the crystal would decompose, in its place", "solid CaZrO₃ from the Materials Project", "solid CaVO₃ from the Materials Project"]}, "unpaired_electrons": {"+1": 0, "0": 1, "-1": 2, "-2": 3}, "capture_of_a_carrier": {"charge_before": 0, "captures": "hole", "zero_phonon_line_eV": 2.88, "relaxation_energy_eV": 1.1, "mean_phonon_energy_meV": 68, "huang_rhys_factor": 16.1, "classical_barrier_to_nonradiative_capture_eV": 0.72, "emission_peak_if_radiative_eV": 1.78, "emission_width_at_300_K_eV": 0.69}}, "structure": {"cell": {"a": 11.301, "b": 6.514, "c": 5.422, "beta": 111.2}, "sites": [["Ca", "4i", 0.2799, 0, 0.849], ["Zr", "2a", 0, 0, 0], ["Zr", "4h", 0, 0.2639, 0.5], ["O", "4i", 0.1017, 0, 0.4138], ["O", "4i", 0.3968, 0, 0.5687], ["O", "8j", 0.1109, 0.2185, 0.8974]], "relaxed_in": "r²SCAN", "starting_structure": "a calculated one from the Open Quantum Materials Database"}, "ground_state": {"method": "r²SCAN", "program": "our DFT code", "energy_above_hull_meV_per_atom": 59, "magnetic_order": "none"}, "notes_on_the_results": {"notes": ["Charges from +1 to −3 were calculated, in a supercell of 65 atoms whose images lie 9.7 Å apart. There, at one mean-value k-point, away from Γ, VASP relaxed 27 defect structures with PBEsol, and then, with r²SCAN, the best at each charge that the defect held. A relaxation stops, often at its first step in the second functional, once it is predicted to gain under 4 meV more in the first or 8 meV in the second, and that gain is counted. One that runs out of steps may have up to 50 meV left. The size correction (after Kumagai and Oba) uses a static permittivity of 10.7 to 19.2 by axis. Of two sites it is on the one that is lowest at a charge of +1, by 0.30 eV in PBEsol. Its other charges were started only there, and on another site its levels may differ.", "Aligned by the mean electrostatic potential, HSE06's valence-band top lies 0.72 eV below r²SCAN's, and its conduction-band bottom 0.36 eV above r²SCAN's, whose gap is 4.32 eV with the supercell's settings. Unless it is said below, a deep level stays put while those edges move, so its depth changes by that edge's shift.", "The formation energies and levels are from single points in our DFT code with r²SCAN, at the same k-point, on the structures that VASP relaxed: the perfect cell's and the defect's at charges of +1, 0, −1, −2 and −3. The elements' energies are our DFT code's too, as the chemical potentials are. The structures, the spins, the orbitals that decide which states count and the relaxation that follows a capture are VASP's. So are r²SCAN's own gap and band edges above, and the energy by which the perfect crystal traps a carrier, which therefore compares only roughly with the energies here.", "At a charge of +1, it has 6 O at 1.76 to 2.24 Å, where Zr had 6 O at 2.04 to 2.21 Å. At a charge of 0, with one unpaired electron and 87% of the atoms' spin on one V, it has 6 O at 1.87 to 2.28 Å, where Zr had 6 O at 2.04 to 2.21 Å. At a charge of −1, with two unpaired electrons and 96% of the atoms' spin on one V, it has 6 O at 1.99 to 2.20 Å, where Zr had 6 O at 2.04 to 2.21 Å. At a charge of −2, with three unpaired electrons and 91% of the atoms' spin on one V, it has 6 O at 2.12 to 2.20 Å, where Zr had 6 O at 2.04 to 2.21 Å.", "These energies put the crystal 59 meV per atom above its competing phases of other formulas, so it is taken as level with them, which narrows the chemical potentials' range or fixes them.", "At a charge of 0 the defect can capture a hole from the valence-band top, which frees 2.88 eV. The atoms then move, by 1.7 amu^½ Å in mass-weighted distance, and give 1.10 eV to phonons, so the emission peaks at 1.78 eV. Of that relaxation, 0.41 eV is the correction for the cell's size, mostly for the ions' polarisation beyond it. The motion and its forces are only those within the cell. By the forces that set off that motion, the phonons' mean energy is 68 meV, and so the Huang–Rhys factor is 16. That makes the band 0.65 eV wide at half its height in the cold, and 0.69 eV at 300 K. The two states' parabolas cross 0.72 eV up, which is the classical barrier to capture without light. Any error in HSE06's gap passes into these energies. Stiff modes rule the phonons' mean energy, so the Huang–Rhys factor is a lower bound. This isn't the light of a transition within V's own d or f shells, which wasn't calculated. The hole is taken from its band's edge, though by this method it first traps itself in this crystal, by 0.78 eV, which would lower the zero-phonon line by as much. In our tests in GaN, this method's emission peaks were 0.15 to 0.9 eV too low.", "With the Fermi level at the valence-band top, the formation energy is 16.07 eV at a charge of −3. By these runs that charge is never stable, and in a larger cell the defect may not keep it.", "O₂ is taken as no richer than at 1000 K and 1 bar, and all else is at 0 K. With the Fermi level less than 2.57 eV above the valence-band top, or less than 1.39 eV below the conduction-band bottom, its energy is below zero, so it would form until it had pushed the Fermi level back. No growth is in equilibrium with so unstable a crystal. Its own atoms' chemical potentials are on average 0.06 eV higher than those that are used, and one element's may be many times that, which would shift the formation energies, but not the levels.", "Only the nearest neighbours are listed, so longer bonds may be left out. HSE06 often makes so wide a gap too narrow, by a few tenths of an eV or, in the widest, by over 2 eV, so levels may lie further from one edge or both than is given, and one just inside the true gap may be missed. The edges' error also passes into the formation energies of charged states, and of those with a shallow or localised carrier.", "The remaining notes are on the crystal's structure and ground state.", "Learned potentials relaxed some other structures of this formula and put them higher, and DFT didn't calculate them, so one may still be lower."]}, "run_times": {"this_property": ["Our DFT code, r²SCAN single point, 7 runs: from 6 s (13 atoms, 60 k-points) to 1.7 min (65 atoms, 1 k-point, spin-polarised) on 4 vCPUs (Intel Xeon), summing to 3.8 min.", "Our DFT code, HSE06 single point with band energies (13 atoms, 30 k-points, bands at 6 k-points): 40 s on 16 vCPUs (AMD EPYC).", "Our DFT code, r²SCAN single point with band energies (13 atoms, 135 k-points, bands at 4 k-points): 13 s on 4 vCPUs (Intel Xeon 6975P-C).", "Our DFT code, r²SCAN DFPT Γ-point phonons, permittivity and Born charges with their ground state (13 atoms, 60 k-points, further k-points of its own for the field's response): 16 s on 16 vCPUs (AMD EPYC).", "pydefect, finite-size charge corrections, 31 runs: 2 to 4 s each on 4 vCPUs (AMD EPYC), summing to 76 s.", "Its runs, timed or not, include those on the perfect crystal, and any on an element, but not those behind its hull of competing phases."]}}